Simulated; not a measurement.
{"formula": "MgMn(CO3)2", "space_group": "R-3", "property": "electronic permittivity and Born charges", "method": {"name": "HSE06 perturbation theory, with the ions held, on the structure from r²SCAN+U (U = 1.7 eV on Mn), in its magnetic order and averaged over that order's domains", "program": "dft", "known_error": "In our tests of HSE06 on 15 magnetic insulators, beside four in which it gave no value or didn't finish, the electronic permittivity was typically 6% from the measured one, and no crystal's mean error was much over 10%, except in two compounds of Eu, whose values were 20 and 51% too high."}, "notes": ["The indices and the reflectance, at normal incidence, hold well below the gap and above the vibrations, and the polarisability is by Clausius and Mossotti's relation. A single permittivity is a mean over directions, and the single index and the reflectance follow from the mean electronic permittivity. The principal indices are listed lowest first, and the birefringence is their spread.", "Tensors have x along a and y in the plane of a and b, and a Born tensor is that of the atom at its site's listed position, with a row for each direction of the field.", "The structure's stability wasn't tested in HSE06.", "The remaining notes are on the crystal's structure and ground state.", "In our tests on oxides of divalent Mn or Ni, the gap in r²SCAN with a U was mostly too narrow, by up to 1.8 eV.", "r²SCAN+U can choose the wrong magnetic order, or give one to a crystal that really has none."], "values": {"electronic_permittivity": 2.83, "refractive_index": 1.68, "principal_refractive_indices": [1.552, 1.745, 1.745], "birefringence": 0.193, "reflectance_below_the_gap": 0.065, "electronic_polarisability_Å3_per_formula_unit": 8.86, "electronic_permittivity_tensor": [[3.05, 0, 0], [0, 3.05, 0], [0, 0, 2.41]], "born_charges_e": [{"site": "Mg", "mean": 2.29, "tensor": [[2.34, -0.24, 0], [0.24, 2.34, 0], [0, 0, 2.2]]}, {"site": "Mn", "mean": 2.46, "tensor": [[2.54, 0.26, 0], [-0.26, 2.54, 0], [0, 0, 2.3]]}, {"site": "C", "mean": 2.33, "tensor": [[3.25, -0.2, 0], [0.2, 3.25, 0], [0, 0, 0.49]]}, {"site": "O", "mean": -1.57, "tensor": [[-1.59, 0.64, 0.24], [0.52, -2.2, 0.02], [0.16, 0.07, -0.91]]}]}, "structure": {"cell": {"a": 4.71, "c": 15.28}, "sites": [["Mg", "3a", 0, 0, 0], ["Mn", "3b", 0, 0, 0.5], ["C", "6c", 0, 0, 0.2529], ["O", "18f", 0.0135, 0.2793, 0.7474]], "relaxed_in": "r²SCAN+U (U = 1.7 eV on Mn)", "starting_structure": "a calculated one from the Materials Project"}, "ground_state": {"method": "r²SCAN+U", "program": "dft", "energy_above_hull_meV_per_atom": 0, "magnetic_order": "antiferromagnetic"}, "run_times": {"this_property": ["HSE06 single point (20 atoms, 18 k-points, spin-polarised): 18 s on 16 vCPUs (AMD EPYC).", "HSE06 DFPT permittivity and Born charges with their ground state (20 atoms, 18 k-points, further k-points of its own for the field's response, spin-polarised): 3.7 min on 16 vCPUs (AMD EPYC).", "Together these used 63 vCPU-minutes."]}}